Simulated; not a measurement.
{"formula": "Ba4OBr6", "space_group": "P6_3mc", "property": "Seebeck coefficient against doping and temperature", "of": {"carriers": "holes"}, "method": {"name": "Boltzmann equation at a constant relaxation time, on r²SCAN's bands with spin–orbit coupling and without rVV10", "program": "The DFT code and BoltzTraP2 26.3.1", "known_error": "In our only tests with gaps over 1 eV in r²SCAN, on three oxides and TiCoSb, whose gaps reach 2.2 eV, it fell short of all 14 measured coefficients, typically by a third. Our checks add no k-points between the lines that a note describes, so a value can occasionally be off by several times what they show, above all where many bands cross near an edge, as in a supercell."}, "notes": ["Each mass is that of one parabolic band with as many holes and the same conductivity or Seebeck coefficient.", "The values without an axis are for grains of all orientations side by side.", "While one sign of carrier conducts, the coefficient depends on how the relaxation time changes with energy, and not on its length. The second set of values has scattering in proportion to the density of states, which in doped crystals missed measurements by more, nearly always falling short, and sometimes had the wrong sign.", "Doping only moves the Fermi level in the static crystal's bands, which is crude at 10²¹ per cm³. Phonon drag and polarons are left out, and whether the crystal can be so doped or so heated isn't calculated.", "The remaining notes are on the crystal's structure and ground state.", "The gap of a halide in r²SCAN+rVV10 is typically 25 to 35% too narrow, by our tests."], "caution": "Some of these results are doubtful; see the notes after them.", "values": {"net_doping_per_cm3": [1e+18, 1e+19, 1e+20, 1e+21], "seebeck_coefficient_microvolt_per_K": {"300 K": [749, 551, 353, 158], "600 K": [795, 597, 398, 197], "900 K": [812, 614, 415, 213]}, "seebeck_coefficient_with_scattering_by_density_of_states_microvolt_per_K": {"300 K": [707, 508, 312, 130], "600 K": [787, 589, 390, 195], "900 K": [814, 616, 417, 218]}, "seebeck_coefficient_by_axis_microvolt_per_K": {"a": {"300 K": [747, 549, 351, 153], "600 K": [787, 588, 390, 187], "900 K": [803, 605, 406, 203]}, "c": {"300 K": [760, 562, 365, 186], "600 K": [832, 634, 436, 238], "900 K": [844, 646, 447, 246]}}, "conductivity_over_relaxation_time_1e18_per_ohm_m_s": {"300 K": [0.0022, 0.022, 0.21, 1.8], "600 K": [0.0012, 0.012, 0.12, 1.1], "900 K": [0.00083, 0.0083, 0.082, 0.76]}, "conductivity_over_relaxation_time_by_axis_1e18_per_ohm_m_s": {"a": {"300 K": [0.0028, 0.028, 0.27, 2.2], "600 K": [0.0014, 0.014, 0.14, 1.3], "900 K": [0.00097, 0.0097, 0.096, 0.87]}, "c": {"300 K": [0.00097, 0.0097, 0.094, 0.77], "600 K": [0.00067, 0.0067, 0.066, 0.63], "900 K": [0.00055, 0.0055, 0.055, 0.53]}}, "fermi_level_below_the_valence_band_top_eV": {"300 K": [-0.18, -0.12, -0.06, 0.01], "600 K": [-0.41, -0.29, -0.17, -0.04], "900 K": [-0.65, -0.47, -0.29, -0.1]}, "conductivity_mass_in_electron_masses": {"300 K": [13, 13, 13, 16], "600 K": [24, 24, 24, 27], "900 K": [34, 34, 34, 37]}, "seebeck_mass_in_electron_masses": {"300 K": [7.3, 7.3, 7.2, 6.6], "600 K": [5.2, 5.2, 5.1, 4.7], "900 K": [3.9, 3.9, 3.9, 3.6]}, "highest_power_factor_over_relaxation_time_1e10_W_per_m_K2_s": {"300 K": 4.6, "600 K": 4.1, "900 K": 3.4}, "doping_at_that_power_factor_per_cm3": {"300 K": 6e+20, "600 K": 1e+21, "900 K": 1e+21}, "seebeck_coefficient_at_that_power_factor_microvolt_per_K": {"300 K": 196, "600 K": 197, "900 K": 213}, "gap_of_these_bands_eV": 5.07}, "structure": {"cell": {"a": 10.326, "c": 7.861}, "sites": [["Ba", "2b", "1/3", "2/3", 0], ["Ba", "6c", 0.1989, 0.8011, 0.4179], ["O", "2b", "1/3", "2/3", 0.3189], ["Br", "6c", 0.1413, 0.8587, 0.0228], ["Br", "6c", 0.4703, 0.5297, 0.7106]], "relaxed_in": "r²SCAN+rVV10", "starting_structure": "a calculated one from the Materials Project"}, "ground_state": {"method": "r²SCAN+rVV10", "program": "dft", "energy_above_hull_meV_per_atom": 0, "magnetic_order": "none"}, "notes_on_the_results": {"notes": ["The holes are so heavy that they may hop rather than move in bands, which the calculation assumes.", "The bands have a gap of 5.07 eV, against a gap of 5.09 eV without spin–orbit coupling. Without spin–orbit coupling the ground state has a narrower gap, of 4.98 eV, but these bands' own was kept.", "Within 0.3 eV of their top, the valence bands have maxima at H (2 valleys), at H (2 valleys, 0.03 eV lower), at L (one valley, in one spin–orbit branch, 0.08 eV lower), at L (3 valleys, in one spin–orbit branch, 0.08 eV lower) and further off at other points. Valleys with a barrier of under 15 meV between them count as one. Where the coupling parts the spins, a valley that is named for a point may lie beside it. Where two bands cross, the interpolation can make the crossing look like a valley.", "The sums count the calculated bands' states within 1.2 eV of the band edges, with BoltzTraP2's limit on the Fermi function's argument (fd._FD_XMAX) set to 60. For the second set, our script finds the mean squared velocity at each energy in bins of 0.005 meV, on up to eight randomly shifted k-meshes.", "BoltzTraP2 interpolated the bands from 134 k-points that symmetry leaves distinct, and misses further points near the edges by about 1 meV. The crystal's lattice planes lie up to 8.9 Å apart, so each k-point near a band edge was put on a line of 16 across the zone, at right angles to those planes. As a check, the sums were repeated with lines of half as many, with other random shifts. That changes the given tables of Seebeck coefficients and conductivities by 1% or less, with a coefficient's size taken as at least 86 μV/K and at most 500.", "The highest power factor is sought among the dopings of 10¹⁷ to 10²¹ per cm³ that give the coefficient the carriers' own sign, and leave the Fermi level within 0.5 eV of the gap. At 600 and 900 K it is still rising at one of those limits."]}, "run_times": {"this_property": ["r²SCAN single point, 2 runs (22 atoms): 23 s (3×3×3 k-mesh) and 39 s (80 k-points) on 4 vCPUs (AMD EPYC).", "r²SCAN single point with band energies, 2 runs (22 atoms, 3×3×3 k-mesh): 15 s (bands at 17 k-points) and 20 s (bands at 25 k-points) on 16 vCPUs (AMD EPYC).", "r²SCAN+SOC single point with band energies, 3 runs (22 atoms, 3×3×3 k-mesh): from 54 s (bands at 12 k-points) to 2.9 min (bands at 49 k-points) on 16 vCPUs (Intel Xeon), summing to 4.8 min.", "r²SCAN+SOC single point with band energies (22 atoms, 3×3×3 k-mesh, bands at 104 k-points): 7.0 min on 16 vCPUs (Intel Xeon).", "BoltzTraP2, band interpolation and Boltzmann transport, 2 runs (22 atoms, 68 bands): 51 s (67 irreducible k-points) and 57 s (134 irreducible k-points) on 4 vCPUs (Intel Xeon).", "BoltzTraP2, band interpolation and search for valleys (22 atoms, 68 bands, 36 irreducible k-points): 3 s on 4 vCPUs (AMD EPYC).", "Together these used 3.5 vCPU-hours."]}}